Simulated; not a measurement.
{"formula": "SrY4Zn5", "space_group": "P4/mmm", "property": "optical response and colour of a metal", "method": {"name": "r²SCAN", "program": "dft", "known_error": "In our tests on 21 metals, its reflectance near 633 nm missed the measured one by 4 percentage points in the median, but by 19 to 28 in copper, TiN and AuAl₂, and in an earlier test by 38 in VN."}, "notes": ["The spectrum is that of independent particles, without local fields or spin–orbit coupling. The free electrons' damping isn't calculated, but taken as 0.1 eV. The transitions between bands are smeared by 0.1 eV, and their lifetimes, which would smooth peaks and dips, are left out.", "A reflectance is a flat surface's at normal incidence, and the colour is that of its mirror reflection in daylight. They and ε are means over polarisations. The film is free-standing and has that mean ε, and the sunlight is AM1.5G. The sphere is far smaller than the wavelength, and a value for a range is a mean over photon energy.", "The lowest plasmon is taken as the first energy at which ε₁ rises through zero with an ε₂ under 2, or under 5 if that zero is sharp. The strongest peak of energy loss can lie far higher. Over 8 eV ε₁ often grazes zero, so the plasmon can be many eV wide, and another zero could have counted. Its energy hasn't been tested against measurement."], "values": {"unscreened_plasma_energy_of_free_electrons_eV": 3.54, "least_unscreened_plasma_energy_over_polarisations_eV": 2.12, "polarisation_of_plasmon_and_onset": "across c", "lowest_plasmon_eV": 12.3, "interband_onset_eV": null, "reflectance_percent": {"450 nm": 49, "550 nm": 51, "633 nm": 50, "650 nm": 50}, "permittivity_at_633_nm": {"ε1": 0.74, "ε2": 17}, "interband_ε2": {"0.5 eV": 42, "0.75 eV": 25, "1 eV": 20, "1.25 eV": 19, "1.5 eV": 19, "2 eV": 17, "3 eV": 12, "5 eV": 4.3}, "colour_CIELAB": {"L*": 76, "a*": 0, "b*": 2, "C*": 2}, "sunlight_absorbed_by_an_opaque_piece_percent": 45, "daylight_through_a_10_nm_film_percent": 28, "width_of_hyperbolic_range_eV": 0.0, "absorption_of_a_small_sphere_in_water_um2_per_um3": {"400 to 700 nm": 18, "700 to 1350 nm": 7.3}, "mean_interband_ε2_from_800_to_2500_nm": 23}, "structure": {"cell": {"a": 3.617, "c": 18.152}, "sites": [["Sr", "1a", 0, 0, 0], ["Y", "2g", 0, 0, 0.2092], ["Y", "2g", 0, 0, 0.403], ["Zn", "1d", 0.5, 0.5, 0.5], ["Zn", "2h", 0.5, 0.5, 0.1206], ["Zn", "2h", 0.5, 0.5, 0.3051]], "relaxed_in": "r²SCAN", "starting_structure": "a calculated one from the Alexandria database"}, "ground_state": {"method": "r²SCAN", "program": "dft", "energy_above_hull_meV_per_atom": 30, "magnetic_order": "none"}, "notes_on_the_results": {"notes": ["The free electrons' plasma energy is 3.54 eV (4.1 across c and 2.1 along c). The plasmon is given for light polarised across c, where the crystal conducts best. That polarisation's ε₁ first rises through zero at 1.24 eV, but with an ε₂ of 17 that is too damped to count as a plasmon. The lowest zero that is sharp, or has little loss, is the plasmon at 12.30 eV.", "Up to 8 eV, the mean ε₂ of the transitions between bands has a local peak of 4.9 at 6.5 eV. For light polarised across c, the ε₂ of the transitions between bands is already over 1 at 0.3 eV, the lowest energy that is looked at, so no onset is given. A clear window, in which it stays under 1 just above the plasmon, is looked for only where the plasmon lies under 5 eV.", "At 633 nm, by axis, ε is 1.7 + 17i across c and −1.2 + 17i along c. Depending on the polarisation, it reflects 49% across c and 52% along c, a contrast of 3 points.", "The absorption of a small sphere of it in water has no strong, clear peak between 0.5 and 5 eV, but rises to 119 μm² per μm³ by 5 eV. The sphere's plasmon needs ε₁ near −3.5 and a small ε₂.", "From 1.24 eV to 2.12 eV, ε₁ is negative for one polarisation and positive for another. But to count as hyperbolic it has to be larger in size than ε₂ in both, and no such range is 0.05 eV wide. Within that stretch it comes nearest at 1.39 eV, where ε is 2.2 + 18i across c and −2.6 + 21i along c."]}, "run_times": {"this_property": ["r²SCAN single point with independent-particle optics (10 atoms, 288 k-points, 153 bands, k·p interpolation between the k-points): 1.8 min on 4 vCPUs (AMD EPYC)."]}}